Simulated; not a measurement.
{"material": "amorphous Hf₂Ta₂O₉ on monolayer MoS₂", "family": "amorphous insulators on monolayer channels", "design": {"channel": "MoS2", "host": "Ta", "guest": "Hf", "share": 0.5, "nitrogen": 0}, "what": "one cell of amorphous Hf₂Ta₂O₉", "formula": "Hf16Ta16O72", "method": "Quenched from the melt with the learned potential PET-MAD, which also gave the vibrations, and relaxed with its cell in r²SCAN (our DFT code). The gap with vibrations is from one snapshot, so its difference from the gap at rest is noisy. A gap is at Γ. It passes over one filled level for every 20 anions, and up to as many empty ones that are spread over fewer than ten atoms. The optical permittivity is from r²SCAN in VASP.", "check_against_measurements": {"summary": "This method failed its check, against 20 barriers for holes by photoemission on MoS₂ and WS₂ of one or more layers. A change of insulator was 1.31 eV off (root mean square), where 0.5 was allowed and predicting no change gives 1.28. The values were 1.0 eV off, and the worst, one each of TiO₂ and ZnO, 2.5 eV. Three changes of channel on silica were 0.95 eV off, against 0.57. Six conduction edges by internal photoemission were from 0.4 eV too low to 1.4 eV too high. These figures are from before hydrogen was tethered to the anions in the melt. The channel's gap, which the barrier for electrons subtracts, is unchecked, as are the density, the permittivity and the bonds.", "properties": {}}, "caveats": ["By our own rule, a cell is partly crystallised if its cations' strongest Bragg peak is over half a perfect crystal's. Glassy ones have 0.15 to 0.4 of it, and some lie between.", "The hybrid's gaps of these glasses can miss those of real films by about 2 eV either way. Silica's is 9.9 eV against a measured 8.9 (Afanas'ev and Stesmans, 2000)."], "quench_ps": 13.8, "partly_crystallised": false, "density_g_cm3": 8.22, "optical_permittivity_zz": 4.221, "gap_ev": {"r2scan": 4.369, "hse06": 5.212, "dielectric_dependent_pbe0": 5.858, "dielectric_dependent_pbe0_with_vibrations": 5.723}, "cations": {"Hf": {"anions_around": 6.5, "median_bond_angstrom": 2.101}, "Ta": {"anions_around": 6.0, "median_bond_angstrom": 1.964}}, "largest_force_left_ev_angstrom": 0.035, "structure_from_learned_potential": {"lattice_angstrom": [[11.438, 0.0, 0.0], [0.0, 11.438, 0.0], [0.0, 0.0, 11.438]], "sites_fractional": [["O", 0.8965, 0.8248, 0.979], ["Hf", 0.5091, 0.2626, 0.4406], ["Ta", 0.4041, 0.7039, 0.82], ["O", 0.9449, 0.8819, 0.4305], ["Hf", 0.1092, 0.0127, 0.1078], ["O", 0.0741, 0.6437, 0.442], ["O", 0.816, 0.3645, 0.9149], ["Hf", 0.3697, 0.1662, 0.9771], ["O", 0.7116, 0.5441, 0.6141], ["O", 0.9052, 0.483, 0.7456], ["Ta", 0.999, 0.2646, 0.2944], ["O", 0.6263, 0.2747, 0.3019], ["O", 0.6365, 0.3204, 0.0825], ["O", 0.971, 0.7489, 0.6987], ["O", 0.0565, 0.6455, 0.9149], ["Ta", 0.5792, 0.4736, 0.6699], ["O", 0.4866, 0.5653, 0.7693], ["O", 0.6299, 0.1847, 0.5262], ["Ta", 0.3277, 0.6229, 0.1489], ["O", 0.7908, 0.9991, 0.6059], ["O", 0.1275, 0.8601, 0.9946], ["Hf", 0.5923, 0.4421, 0.2009], ["O", 0.4612, 0.0162, 0.0163], ["O", 0.0198, 0.8897, 0.2007], ["O", 0.7567, 0.0616, 0.3442], ["O", 0.4493, 0.6364, 0.2818], ["O", 0.8611, 0.2674, 0.2029], ["O", 0.6716, 0.8331, 0.0613], ["O", 0.6397, 0.3602, 0.7608], ["O", 0.3097, 0.0613, 0.834], ["Ta", 0.0062, 0.7652, 0.5232], ["Ta", 0.8696, 0.2991, 0.7559], ["Ta", 0.767, 0.6898, 0.0505], ["O", 0.6982, 0.1154, 0.021], ["O", 0.1743, 0.6792, 0.1568], ["O", 0.7775, 0.172, 0.8112], ["O", 0.0673, 0.1477, 0.2023], ["Ta", 0.7016, 0.6527, 0.4421], ["O", 0.3303, 0.0043, 0.6075], ["Hf", 0.6584, 0.2538, 0.9164], ["O", 0.5164, 0.4289, 0.526], ["O", 0.6993, 0.7675, 0.6719], ["O", 0.2228, 0.4564, 0.1049], ["O", 0.6875, 0.5341, 0.3338], ["O", 0.0911, 0.9691, 0.7722], ["Ta", 0.5109, 0.8762, 0.0699], ["Hf", 0.1322, 0.4811, 0.414], ["O", 0.3275, 0.6162, 0.9602], ["O", 0.4476, 0.787, 0.6848], ["Ta", 0.4019, 0.1096, 0.7037], ["Hf", 0.2313, 0.4608, 0.9234], ["O", 0.391, 0.7773, 0.1218], ["Ta", 0.4123, 0.5604, 0.425], ["Ta", 0.3089, 0.3649, 0.2138], ["O", 0.8554, 0.6689, 0.5238], ["Hf", 0.7929, 0.1387, 0.5018], ["O", 0.2699, 0.5345, 0.304], ["O", 0.3997, 0.2507, 0.6068], ["Ta", 0.6791, 0.9266, 0.6982], ["O", 0.4053, 0.1355, 0.3788], ["O", 0.0073, 0.2174, 0.7765], ["O", 0.5417, 0.0162, 0.6899], ["O", 0.5246, 0.9528, 0.2276], ["O", 0.9101, 0.5901, 0.0758], ["Ta", 0.1252, 0.1111, 0.8344], ["Hf", 0.8459, 0.9, 0.2864], ["O", 0.0993, 0.3797, 0.5605], ["O", 0.1438, 0.8372, 0.572], ["Hf", 0.9353, 0.5002, 0.9271], ["O", 0.3004, 0.4332, 0.4952], ["O", 0.6611, 0.58, 0.101], ["Ta", 0.2419, 0.3508, 0.6313], ["Hf", 0.8277, 0.6433, 0.7109], ["O", 0.545, 0.6491, 0.4947], ["Hf", 0.8337, 0.9942, 0.9765], ["Hf", 0.7253, 0.1676, 0.1932], ["Hf", 0.3162, 0.8281, 0.5732], ["O", 0.9499, 0.1852, 0.4232], ["O", 0.8502, 0.7514, 0.1888], ["O", 0.2491, 0.7532, 0.772], ["O", 0.2537, 0.4657, 0.7417], ["Hf", 0.094, 0.7971, 0.8333], ["O", 0.1825, 0.3174, 0.3116], ["O", 0.8308, 0.0129, 0.1502], ["Ta", 0.3847, 0.9937, 0.3022], ["O", 0.2146, 0.2038, 0.7118], ["O", 0.445, 0.3959, 0.3228], ["O", 0.8328, 0.2829, 0.6007], ["O", 0.9918, 0.0627, 0.9591], ["Hf", 0.0228, 0.7434, 0.0949], ["O", 0.0714, 0.4003, 0.9252], ["O", 0.727, 0.9364, 0.8469], ["O", 0.3585, 0.8782, 0.4097], ["O", 0.3662, 0.2302, 0.1454], ["O", 0.2645, 0.9947, 0.1953], ["O", 0.9932, 0.4286, 0.3303], ["O", 0.4333, 0.4769, 0.1265], ["O", 0.3168, 0.6593, 0.5092], ["O", 0.7168, 0.7943, 0.3681], ["O", 0.1925, 0.1304, 0.9906], ["O", 0.7873, 0.6356, 0.8855], ["O", 0.3281, 0.3256, 0.9223], ["O", 0.4934, 0.7944, 0.9164], ["O", 0.5019, 0.1883, 0.8535]]}, "structure_after_r2scan": {"lattice_angstrom": [[11.888, -0.172, 0.074], [-0.172, 10.251, 0.102], [0.074, 0.102, 11.447]], "sites_fractional": [["O", 0.9132, 0.8072, 0.9857], ["Hf", 0.4846, 0.2264, 0.476], ["Ta", 0.3828, 0.6956, 0.8072], ["O", 0.952, 0.9059, 0.4455], ["Hf", 0.0917, 0.0264, 0.1033], ["O", 0.0701, 0.679, 0.4035], ["O", 0.8215, 0.3236, 0.9243], ["Hf", 0.3488, 0.1645, 0.9568], ["O", 0.6893, 0.5759, 0.6454], ["O", 0.887, 0.4723, 0.7411], ["Ta", 0.9468, 0.3007, 0.2688], ["O", 0.6226, 0.2357, 0.3562], ["O", 0.6113, 0.2764, 0.1142], ["O", 0.9847, 0.7452, 0.7043], ["O", 0.0765, 0.6165, 0.9298], ["Ta", 0.578, 0.4428, 0.6799], ["O", 0.4747, 0.5474, 0.7518], ["O", 0.6145, 0.0994, 0.5585], ["Ta", 0.3497, 0.6109, 0.1484], ["O", 0.8259, 0.0846, 0.6017], ["O", 0.1175, 0.86, 0.0081], ["Hf", 0.596, 0.4346, 0.2315], ["O", 0.4156, 0.9991, 0.0393], ["O", 0.0213, 0.8821, 0.2083], ["O", 0.7738, 0.0533, 0.3473], ["O", 0.4953, 0.6073, 0.2833], ["O", 0.805, 0.2869, 0.2071], ["O", 0.6884, 0.8132, 0.0295], ["O", 0.6565, 0.3695, 0.8058], ["O", 0.3319, 0.055, 0.8075], ["Ta", 0.0169, 0.7747, 0.5253], ["Ta", 0.8172, 0.2969, 0.7414], ["Ta", 0.7839, 0.6626, 0.056], ["O", 0.6586, 0.0526, 0.0152], ["O", 0.1941, 0.6677, 0.1637], ["O", 0.7461, 0.1279, 0.815], ["O", 0.0253, 0.1685, 0.1997], ["Ta", 0.7087, 0.6568, 0.4652], ["O", 0.3943, 0.051, 0.5666], ["Hf", 0.6513, 0.2382, 0.9453], ["O", 0.5429, 0.4267, 0.5158], ["O", 0.7181, 0.8191, 0.6066], ["O", 0.2336, 0.4252, 0.1169], ["O", 0.6994, 0.5194, 0.3602], ["O", 0.0855, 0.9902, 0.7758], ["Ta", 0.5331, 0.882, 0.0389], ["Hf", 0.1411, 0.507, 0.3756], ["O", 0.336, 0.6129, 0.9766], ["O", 0.4121, 0.7963, 0.673], ["Ta", 0.4579, 0.0883, 0.7186], ["Hf", 0.2133, 0.4652, 0.9461], ["O", 0.4413, 0.7696, 0.1324], ["Ta", 0.4381, 0.5543, 0.4324], ["Ta", 0.3189, 0.3308, 0.2413], ["O", 0.8666, 0.6642, 0.5359], ["Hf", 0.7584, 0.1886, 0.4719], ["O", 0.3006, 0.5298, 0.3097], ["O", 0.4855, 0.2663, 0.6636], ["Ta", 0.7128, 0.9806, 0.6781], ["O", 0.3768, 0.1546, 0.3452], ["O", 0.9574, 0.2205, 0.7397], ["O", 0.5691, 0.9717, 0.7589], ["O", 0.5476, 0.9919, 0.2096], ["O", 0.9166, 0.5485, 0.0706], ["Ta", 0.0755, 0.1548, 0.8334], ["Hf", 0.865, 0.8959, 0.2895], ["O", 0.1134, 0.4638, 0.5474], ["O", 0.1634, 0.8484, 0.5625], ["Hf", 0.938, 0.4737, 0.9122], ["O", 0.3372, 0.3893, 0.5332], ["O", 0.6697, 0.5475, 0.107], ["Ta", 0.2256, 0.4074, 0.6451], ["Hf", 0.8161, 0.6901, 0.7183], ["O", 0.5488, 0.6749, 0.4924], ["Hf", 0.8197, 0.9693, 0.9618], ["Hf", 0.6869, 0.1168, 0.203], ["Hf", 0.3257, 0.8528, 0.5294], ["O", 0.9137, 0.2672, 0.4235], ["O", 0.8599, 0.7251, 0.193], ["O", 0.2452, 0.7791, 0.8157], ["O", 0.2534, 0.5348, 0.7598], ["Hf", 0.0889, 0.8048, 0.8443], ["O", 0.1878, 0.3161, 0.3332], ["O", 0.8178, 0.0004, 0.1429], ["Ta", 0.3803, 0.015, 0.2373], ["O", 0.1802, 0.2504, 0.717], ["O", 0.4512, 0.3727, 0.3427], ["O", 0.7345, 0.3273, 0.603], ["O", 0.965, 0.0791, 0.9569], ["Hf", 0.0352, 0.7166, 0.1105], ["O", 0.07, 0.3541, 0.9098], ["O", 0.7933, 0.8786, 0.7992], ["O", 0.3664, 0.894, 0.3611], ["O", 0.3559, 0.1986, 0.1348], ["O", 0.2332, 0.9938, 0.1871], ["O", 0.0145, 0.4697, 0.2689], ["O", 0.4372, 0.4504, 0.1387], ["O", 0.3217, 0.6575, 0.4948], ["O", 0.7343, 0.793, 0.3643], ["O", 0.1776, 0.1323, 0.9693], ["O", 0.8004, 0.6184, 0.889], ["O", 0.3225, 0.3413, 0.9006], ["O", 0.4869, 0.791, 0.904], ["O", 0.5056, 0.1847, 0.8773]]}, "run_times": ["r²SCAN and HSE06 on the channel in our DFT code, 2 runs (3 to 12 atoms): 8 to 30 s each on 16 vCPUs (AMD EPYC, Intel Xeon).", "melt, quench and vibrations of the glass with PET-MAD, 6 runs (104 atoms): 1,534 to 1,599 s each on 4 vCPUs (AMD EPYC).", "r²SCAN relaxation of the glass in our DFT code, 6 runs (104 atoms): 231 to 659 s each on 16 vCPUs (AMD EPYC, Intel Xeon).", "levels of the glass in our DFT code, once with HSE06 and twice with dielectric-dependent PBE0, 6 runs (104 atoms): 315 to 992 s each on 16 vCPUs (AMD EPYC, Intel Xeon).", "melt and quench of the film with PET-MAD, 16 runs (116 atoms): 1,601 to 2,113 s each on 4 vCPUs (AMD EPYC).", "relaxation of the sheet on the film with PET-MAD and D3, 16 runs (152 atoms): 332 to 629 s each on 4 vCPUs (AMD EPYC).", "r²SCAN+rVV10 relaxation of the stack in our DFT code, 16 runs (152 atoms): 73 to 117 s each on 16 vCPUs (AMD EPYC)."]}